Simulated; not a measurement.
{"formula": "WMo2Cr", "space_group": "P4mm", "property": "orbital make-up of the electronic states", "method": {"name": "r²SCAN, with Löwdin's projections of the states", "program": "our DFT code", "known_error": "In our tests on 61 crystals, our DFT code and VASP agreed within 0.05 eV on a centre and 1 point on a share nine times in ten, but another choice of orbitals often changes a share by 10 to 60% of itself, and typically moves a centre by 0.1 eV, or by 0.3 for an early metal's d and 0.7 for a metal's p."}, "notes": ["Our DFT code projects the states on free atoms' orbitals, made orthogonal by Löwdin's method, and our own script averages over energy, so counts and shares are approximate.", "A shell's centre is the mean energy of the middle 80% of its filled states, over all its element's atoms, and its marks are the means around their 10% and 90% points. Its count includes its share of the bonds, so a formally empty shell has one too.", "Energies are from the Fermi level, and states are counted down to −17 eV. A shell may have gaps between its marks, so its centre is a mean and needn't be a level. Weight in a distant band can pull a mark far out, and the centre too.", "Densities of states are of both spins, and are converged to about 5%, except beside narrow peaks and in dips. Those at the Fermi level are averaged over about 0.1 eV, so beside a steep edge they take in its tail.", "The rest of the states lies in shells that aren't named, such as most elements' outer s, or in no orbital, as between the atoms. Most metals' empty p shells aren't projected on, so their neighbours' counts and shares take in part of that weight.", "These states are calculated without spin–orbit coupling, which would split W 5d.", "The remaining notes are on the crystal's structure and ground state.", "r²SCAN puts the magnetic metals Cr, Fe and Co too low in energy beside many of their compounds, so one that has been made can seem unstable, most of all where that element is among its competing phases."], "caution": "The crystal's structure or ground state is in some doubt; see the notes after the results.", "structure": {"cell": {"a": 3.088, "c": 6.168}, "sites": [["W", "1a", 0, 0, 0], ["Mo", "1a", 0, 0, 0.483], ["Mo", "1b", 0.5, 0.5, 0.7393], ["Cr", "1b", 0.5, 0.5, 0.2406]], "relaxed_in": "r²SCAN", "starting_structure": "a calculated one from the Alexandria database"}, "values": {"filled_shells": {"W 5d": {"electrons_per_atom": 4.8, "centre_eV": -3.07, "lower_mark_eV": -5.0, "upper_mark_eV": -1.2}, "Mo 4d": {"electrons_per_atom": 5.2, "centre_eV": -2.97, "lower_mark_eV": -4.9, "upper_mark_eV": -1.1}, "Cr 3d": {"electrons_per_atom": 5.1, "centre_eV": -2.27, "lower_mark_eV": -4.3, "upper_mark_eV": -0.8}}, "states_at_the_fermi_level_per_eV_per_atom": 0.46, "mean_states_per_eV_per_atom_in_ranges_from_the_fermi_level": {"−1.5 to 0 eV": 0.7, "−0.3 to 0 eV": 0.48, "0 to 0.3 eV": 0.47, "0 to 1.5 eV": 1.11}, "shares_at_the_fermi_level_percent": {"Mo 4d": 40, "Cr 3d": 32, "W 5d": 15, "the rest": 14}, "states_at_the_fermi_level_per_eV_per_atom_of_its_element": {"W 5d": 0.27, "Mo 4d": 0.37, "Cr 3d": 0.59}}, "ground_state": {"method": "r²SCAN", "program": "our DFT code", "energy_above_hull_meV_per_atom": 119, "magnetic_order": "ferromagnetic", "kind_of_order_is_decided_in_this_method": false}, "notes_on_the_results": {"notes": ["Within 1.5 eV of the Fermi level the density of states, per eV and atom and averaged over about 0.1 eV, is highest (1.83) at +1.35 eV. Within 1.5 eV of the Fermi level it is lowest (0.45) at +0.05 eV.", "The remaining notes are on the crystal's structure and ground state.", "The magnetic order is undecided, since the lowest states are too close to rank with confidence. DFT often gives a metal weak moments that the real one lacks, so this one's may not be real."]}, "run_times": {"this_property": ["Our DFT code, r²SCAN single point with density of states (4 atoms, 864 k-points, 4,851-point k-mesh for the density of states, spin-polarised): 2.1 min on 4 vCPUs (Intel Xeon)."]}}